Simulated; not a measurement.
{"series": "N crossing amorphous alloys that are about half Co", "what_changes": "the other metal", "about": "These values are gathered from the members' own records, and the series may have further members that aren't given here. A pair of members is compared in the methods that have both. The methods disagree on it if two put it in opposite orders, each by more than any stated margin, and it's otherwise too close to tell if one is within that margin. Signs are counted likewise. A percentage is null where the mean size is within the margin. Agreement between methods doesn't show that they're right.", "quantities": [{"quantity": "the solution energy at a cell's lowest site, from the element's gas (or diamond, or α-boron), in eV", "methods_and_checks": ["Plane-wave PAW DFT in VASP 6.6.1, as means over periodic cells of 100 to 120 atoms that learned potentials quenched. The learned potential PET-OMat-S 1.0 mapped the guest's sites and hops. PBEsol chose among them, and relaxed the lowest site and the highest saddle. r²SCAN and RPBE are single points on those structures, scaled to their own volumes of the host, and may themselves prefer others. r²SCAN overstates this host's moments. No value includes vibrations, and the search can miss a lower site or chain. Between the cells of one glass, the activation energy of diffusion has a standard deviation of about 15%. The solution energy's is 0.06 eV for H in alloys and 0.2 eV in nitrides and carbides (of a typical 0.4 eV), 0.2 to 0.3 eV for N, O and F (about 10%), 0.3 to 0.4 eV for B, C and Cl (35 to 50%), and 0.2, 0.45 and 0.7 eV for He, S and Ar (about 20%). Br's is 0.7 eV, as large as its typical value. A smaller difference between two hosts may be chance. This sort of case hasn't been checked against measurements. For H in metallic glasses, the same calculation mostly gave barriers that were too high, by 30 to 80%, and too low a D."], "members": [{"member": "amorphous Co₅₀Ti₅₀"}, {"member": "amorphous Co₅₅W₄₅"}]}, {"quantity": "the activation energy of permeation: the highest saddle on the lowest endless chain, from the element's gas (or diamond, or α-boron), in eV", "methods_and_checks": ["Plane-wave PAW DFT in VASP 6.6.1, as means over periodic cells of 100 to 120 atoms that learned potentials quenched. The learned potential PET-OMat-S 1.0 mapped the guest's sites and hops. PBEsol chose among them, and relaxed the lowest site and the highest saddle. r²SCAN and RPBE are single points on those structures, scaled to their own volumes of the host, and may themselves prefer others. r²SCAN overstates this host's moments. No value includes vibrations, and the search can miss a lower site or chain. Between the cells of one glass, the activation energy of diffusion has a standard deviation of about 15%. The solution energy's is 0.06 eV for H in alloys and 0.2 eV in nitrides and carbides (of a typical 0.4 eV), 0.2 to 0.3 eV for N, O and F (about 10%), 0.3 to 0.4 eV for B, C and Cl (35 to 50%), and 0.2, 0.45 and 0.7 eV for He, S and Ar (about 20%). Br's is 0.7 eV, as large as its typical value. A smaller difference between two hosts may be chance. This sort of case hasn't been checked against measurements. For H in metallic glasses, the same calculation mostly gave barriers that were too high, by 30 to 80%, and too low a D."], "members": [{"member": "amorphous Co₅₀Ti₅₀"}, {"member": "amorphous Co₅₅W₄₅"}]}, {"quantity": "the activation energy of diffusion: the highest saddle on the lowest endless chain, over the lowest site, in eV", "methods_and_checks": ["Plane-wave PAW DFT in VASP 6.6.1, as means over periodic cells of 100 to 120 atoms that learned potentials quenched. The learned potential PET-OMat-S 1.0 mapped the guest's sites and hops. PBEsol chose among them, and relaxed the lowest site and the highest saddle. r²SCAN and RPBE are single points on those structures, scaled to their own volumes of the host, and may themselves prefer others. r²SCAN overstates this host's moments. No value includes vibrations, and the search can miss a lower site or chain. Between the cells of one glass, the activation energy of diffusion has a standard deviation of about 15%. The solution energy's is 0.06 eV for H in alloys and 0.2 eV in nitrides and carbides (of a typical 0.4 eV), 0.2 to 0.3 eV for N, O and F (about 10%), 0.3 to 0.4 eV for B, C and Cl (35 to 50%), and 0.2, 0.45 and 0.7 eV for He, S and Ar (about 20%). Br's is 0.7 eV, as large as its typical value. A smaller difference between two hosts may be chance. This sort of case hasn't been checked against measurements. For H in metallic glasses, the same calculation mostly gave barriers that were too high, by 30 to 80%, and too low a D."], "members": [{"member": "amorphous Co₅₀Ti₅₀"}, {"member": "amorphous Co₅₅W₄₅"}]}]}